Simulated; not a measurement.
{"formula": "HfTe3", "space_group": "P2_1/m", "property": "core-level shift in X-ray photoemission", "of": {"line": "Te 3d", "reference": "NiTe₂, in space group 164"}, "method": {"name": "r²SCAN without spin–orbit coupling, with a core electron lifted to the Fermi level on one atom in a supercell of 32 atoms, and the valence electrons relaxed (ΔSCF). Our own script subtracts the reference crystal's result", "program": "VASP 6.6.1", "known_error": "In our tests on 43 lines of metals it missed the measured shifts by 0.3 eV on average, and Pd's and Pt's in intermetallics were about 0.6 too high."}, "notes": ["The sites of Te are numbered as the structure lists them, and a value without a site is the mean over its atoms.", "A positive shift is a higher binding energy than the reference's. The initial-state part is from the level's depth in the ground state, and the screening part is positive where the hole is screened less well than in the reference. Satellites, vibrations and surfaces are left out.", "The level's depth is from the crystal's own cell, and the screening part from two runs of the supercell with the same settings, with the hole and without. There the hole's atom is a species of its own, and the others may have softer PAW files.", "The reference was calculated at its measured structure."], "structure": {"cell": {"a": 5.891, "b": 3.918, "c": 10.19, "beta": 98.04}, "sites": [["Hf", "2e", 0.2102, 0.25, 0.3334], ["Te", "2e", 0.0718, 0.25, 0.8291], ["Te", "2e", 0.5926, 0.25, 0.8346], ["Te", "2e", 0.7367, 0.25, 0.4487]], "relaxed_in": "r²SCAN+rVV10", "starting_structure": "a calculated one from the Materials Project"}, "values": {"binding_energy_from_the_fermi_level_eV": 572.13, "binding_energy_shift_eV": -0.49, "initial_state_part_eV": -0.89, "screening_part_eV": 0.39, "binding_energy_from_the_fermi_level_by_site_eV": {"Te1": 572.18, "Te2": 572.2, "Te3": 571.99}, "binding_energy_shift_by_site_eV": {"Te1": -0.44, "Te2": -0.42, "Te3": -0.63}, "initial_state_part_by_site_eV": {"Te1": -0.8, "Te2": -0.78, "Te3": -1.08}, "screening_part_by_site_eV": {"Te1": 0.36, "Te2": 0.36, "Te3": 0.45}, "counted_from": "the Fermi level", "reference_counted_from": "the Fermi level"}, "ground_state": {"method": "r²SCAN+rVV10", "program": "our DFT code", "energy_above_hull_meV_per_atom": 13, "magnetic_order": "none"}, "run_times": {"this_property": ["VASP, r²SCAN ground state with its core levels, 2 runs: 72 s (8 atoms, 392 k-points) and 87 s (3 atoms, 3,757 k-points) on 16 vCPUs (AMD EPYC).", "VASP, r²SCAN ΔSCF core-level binding energy from a ground state and a core-hole run, 4 runs: from 3.6 min (32 atoms, 24 k-points) to 10 min (54 atoms, 25 k-points) on 16 vCPUs, summing to 23 min.", "Together these used 7.0 vCPU-hours.", "Its runs, timed or not, include those on its reference."]}}